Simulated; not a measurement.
{"material": "amorphous HfSiO₄ on monolayer MoS₂", "family": "amorphous insulators on monolayer channels", "design": {"channel": "MoS2", "host": "Hf", "guest": "Si", "share": 0.5, "nitrogen": 0}, "what": "one periodic stack of amorphous HfSiO₄ and monolayer MoS₂, with two interfaces", "formula": "Hf20Mo12H8O84S24Si20", "method": "A stack is periodic, with one perfect trigonal prismatic sheet of 12 formula units between the two faces of a film of the insulator. The film was melted and quenched alone by the learned potential PET-MAD, with every mass set to 25 u, and four hydrogens on each face, which extra anions balance (two H₂O in an oxide). Restraints kept it within 21 Å, the anions apart, and each hydrogen on an anion near its face. That potential, with D3's dispersion, laid the sheet on the film and set the stack's height. Then r²SCAN+rVV10 relaxed its atoms for up to about eight steps at Γ, and r²SCAN at one other k-point lined up the sheet and the film's middle by the potentials at their atoms. The insulator's edges are medians over 6 cells of the glass alone, which PET-MAD quenched and r²SCAN relaxed. They are from PBE0 with 1/ε∞ of exact exchange, in one snapshot of PET-MAD's zero-point and 300 K vibrations. The sheet is cut from the 2H crystal, as r²SCAN+rVV10 relaxes that. Its edges are the free sheet's in HSE06, each moved as spin–orbit coupling moves r²SCAN's. The code is our DFT code, but for the crystal, the spin–orbit shifts and the glass's ε∞, which are VASP's.", "check_against_measurements": {"summary": "This method failed its check, against 20 barriers for holes by photoemission on MoS₂ and WS₂ of one or more layers. A change of insulator was 1.31 eV off (root mean square), where 0.5 was allowed and predicting no change gives 1.28. The values were 1.0 eV off, and the worst, one each of TiO₂ and ZnO, 2.5 eV. Three changes of channel on silica were 0.95 eV off, against 0.57. Six conduction edges by internal photoemission were from 0.4 eV too low to 1.4 eV too high. These figures are from before hydrogen was tethered to the anions in the melt. The channel's gap, which the barrier for electrons subtracts, is unchecked, as are the density, the permittivity and the bonds.", "properties": {}}, "caveats": ["The barriers rest on the dipoles of the film's faces, which the potential and the assumed amount of hydrogen set, and the standard errors leave that out. The potential feels no long-range field, and nothing keeps a film unpolarised. So a stack's barriers are for the film's middle, between faces whose own can differ by 2 eV. An insulator that is grown on a sheet may meet it quite differently, and its screening of the sheet's gap isn't included.", "A stack has a gap if r²SCAN gives it over 0.3 eV at its one k-point. The others are averaged in, and the mean is unsound if they are the majority.", "By our own rule, a cell is partly crystallised if its cations' strongest Bragg peak is over half a perfect crystal's. Glassy ones have 0.15 to 0.4 of it, and some lie between.", "The hybrid's gaps of these glasses can miss those of real films by about 2 eV either way. Silica's is 9.9 eV against a measured 8.9 (Afanas'ev and Stesmans, 2000).", "The quick quench leaves defects in some films, such as molecules of water, or silicon with under four anions."], "against_photoemission": "This very pair wasn't compared. In the check's SiO₂ on monolayer MoS₂, the insulator's conduction edge over the channel's valence edge is 1.41 eV above one group's measured value. In the check's SiO₂ on multilayer MoS₂, the insulator's conduction edge over the channel's valence edge is 0.97 eV above one group's measured value. In the check's Hf₀.₆₄Al₀.₃₆O₁.₈₂ on multilayer MoS₂, the barrier for holes is 0.34 eV below one group's measured value. In the check's HfO₂ on multilayer MoS₂, the barrier for holes is 0.19 eV above the median of 2 series of measurements (whose values span 0.2 eV). This design may miss by another amount.", "this_stack": {"electron_barrier_ev": 2.726, "hole_barrier_ev": 2.746, "r2scan_gap_at_one_k_point_ev": 2.134}, "mean_of_all_stacks": {"electron_barrier_ev": 2.387, "hole_barrier_ev": 3.086, "percent_with_a_gap": 100.0}, "partly_crystallised": false, "strongest_bragg_peak_of_the_cations": 0.217, "closest_pair_across_without_hydrogen": {"atoms": "S–O", "angstrom": 2.96}, "hydrogens_on_no_anion": 0, "oxygens_with_two_or_more_hydrogens": 0, "silicons_with_under_four_anions": 0, "quench_ps": 14.1, "structure_from_learned_potential": {"lattice_angstrom": [[11.0, 0.0, 0.0], [-5.5, 9.526, 0.0], [0.0, 0.0, 26.949]], "sites_fractional": [["Mo", 0.16, 0.6697, 0.0559], ["S", 0.8264, 0.3368, 0.9987], ["S", 0.8283, 0.3376, 0.114], ["Mo", 0.326, 0.0024, 0.0565], ["S", 0.9927, 0.6692, 0.9987], ["S", 0.9939, 0.6703, 0.114], ["Mo", 0.159, 0.17, 0.0554], ["S", 0.8266, 0.8368, 0.9983], ["S", 0.8256, 0.8369, 0.1136], ["Mo", 0.3265, 0.505, 0.0546], ["S", 0.9925, 0.1698, 0.9979], ["S", 0.9933, 0.1706, 0.1133], ["Mo", 0.4929, 0.8364, 0.0558], ["S", 0.159, 0.504, 0.9975], ["S", 0.1606, 0.5035, 0.113], ["Mo", 0.4935, 0.3377, 0.056], ["S", 0.1592, 0.0021, 0.9987], ["S", 0.1593, 0.0042, 0.1138], ["Mo", 0.6594, 0.6704, 0.0557], ["S", 0.3269, 0.3365, 0.9975], ["S", 0.3255, 0.3399, 0.1118], ["Mo", 0.8263, 0.0034, 0.0559], ["S", 0.4943, 0.6717, 0.9975], ["S", 0.4923, 0.6697, 0.113], ["Mo", 0.6608, 0.1701, 0.0569], ["S", 0.3262, 0.8369, 0.9984], ["S", 0.3266, 0.8359, 0.1138], ["Mo", 0.8266, 0.5035, 0.0564], ["S", 0.4939, 0.1698, 1.0], ["S", 0.4931, 0.1708, 0.1142], ["Mo", 0.9924, 0.836, 0.0562], ["S", 0.6603, 0.5037, 0.9983], ["S", 0.6595, 0.5046, 0.1138], ["Mo", 0.9939, 0.337, 0.0557], ["S", 0.6598, 0.0041, 0.9986], ["S", 0.6598, 0.0024, 0.1139], ["Si", 0.4828, 0.1785, 0.4075], ["Si", 0.929, 0.4603, 0.5625], ["Si", 0.9614, 0.003, 0.8104], ["Si", 0.6254, 0.5805, 0.4474], ["O", 0.3832, 0.2229, 0.3799], ["O", 0.6455, 0.0362, 0.5843], ["O", 0.7576, 0.365, 0.8049], ["O", 0.2843, 0.032, 0.2695], ["Hf", 0.3075, 0.1345, 0.5055], ["Hf", 0.7556, 0.6402, 0.5648], ["Hf", 0.4989, 0.7223, 0.7644], ["O", 0.5536, 0.858, 0.5137], ["O", 0.0525, 0.0501, 0.8599], ["Hf", 0.4279, 0.3704, 0.7908], ["O", 0.2259, 0.2158, 0.3005], ["O", 0.8435, 0.42, 0.258], ["O", 0.8532, 0.228, 0.64], ["Si", 0.5176, 0.303, 0.6099], ["Si", 0.338, 0.8298, 0.6849], ["O", 0.2421, 0.4986, 0.4611], ["O", 0.9437, 0.0098, 0.3758], ["O", 0.9424, 0.7462, 0.6139], ["O", 0.0621, 0.5704, 0.7362], ["Si", 0.717, 0.1979, 0.6059], ["O", 0.6442, 0.2543, 0.3837], ["O", 0.8765, 0.0621, 0.699], ["O", 0.6775, 0.9238, 0.3584], ["O", 0.5979, 0.2211, 0.6332], ["O", 0.349, 0.059, 0.9077], ["O", 0.6656, 0.0793, 0.4381], ["Si", 0.2481, 0.225, 0.6734], ["O", 0.834, 0.5393, 0.882], ["O", 0.4243, 0.8113, 0.6405], ["O", 0.0647, 0.9666, 0.7709], ["O", 0.687, 0.7697, 0.5836], ["Si", 0.3464, 0.1996, 0.2662], ["O", 0.2023, 0.3119, 0.3976], ["Si", 0.8384, 0.0508, 0.347], ["O", 0.8813, 0.078, 0.2888], ["O", 0.4201, 0.8011, 0.4075], ["O", 0.1206, 0.4667, 0.2829], ["O", 0.7287, 0.537, 0.421], ["O", 0.6389, 0.4634, 0.6013], ["O", 0.8506, 0.1972, 0.3669], ["Hf", 0.507, 0.9452, 0.3401], ["O", 0.3205, 0.8335, 0.3102], ["O", 0.1207, 0.0498, 0.4475], ["O", 0.8357, 0.8343, 0.803], ["O", 0.9217, 0.0551, 0.5999], ["Si", 0.2059, 0.8864, 0.3012], ["O", 0.2856, 0.2517, 0.7321], ["O", 0.3098, 0.6373, 0.5449], ["Hf", 0.1303, 0.8997, 0.6198], ["O", 0.2543, 0.8961, 0.7972], ["O", 0.2629, 0.9282, 0.4752], ["O", 0.2288, 0.824, 0.5719], ["O", 0.4297, 0.2044, 0.564], ["O", 0.3582, 0.6669, 0.8201], ["Hf", 0.6062, 0.8775, 0.4439], ["O", 0.1432, 0.6597, 0.4737], ["O", 0.8181, 0.9877, 0.4809], ["O", 0.6144, 0.1076, 0.2979], ["O", 0.0737, 0.7554, 0.2753], ["O", 0.1752, 0.7826, 0.6708], ["O", 0.0932, 0.5953, 0.8534], ["O", 0.7325, 0.1764, 0.7423], ["Si", 0.3039, 0.4009, 0.4435], ["Si", 0.7875, 0.0664, 0.7464], ["Hf", 0.9158, 0.8973, 0.4474], ["O", 0.342, 0.7296, 0.7299], ["O", 0.9036, 0.732, 0.7153], ["O", 0.3953, 0.3083, 0.6442], ["O", 0.2972, 0.3024, 0.4887], ["Hf", 0.3146, 0.0702, 0.7467], ["Si", 0.1874, 0.5564, 0.5043], ["O", 0.6305, 0.5687, 0.5061], ["Hf", 0.0113, 0.5587, 0.2991], ["O", 0.4199, 0.0168, 0.3877], ["O", 0.7747, 0.424, 0.7089], ["O", 0.3219, 0.2416, 0.2112], ["Si", 0.9357, 0.7938, 0.7691], ["O", 0.871, 0.3628, 0.4422], ["O", 0.2975, 0.4123, 0.8303], ["Hf", 0.7608, 0.9506, 0.5539], ["O", 0.3237, 0.159, 0.8147], ["Hf", 0.4123, 0.8272, 0.569], ["O", 0.4666, 0.5033, 0.4258], ["Hf", 0.0793, 0.7931, 0.5138], ["O", 0.1469, 0.9897, 0.5529], ["Hf", 0.948, 0.5871, 0.6831], ["Hf", 0.2365, 0.8182, 0.4114], ["O", 0.5809, 0.4371, 0.84], ["Si", 0.988, 0.6554, 0.8633], ["Hf", 0.2026, 0.9897, 0.8589], ["Hf", 0.914, 0.5508, 0.4169], ["O", 0.5062, 0.5551, 0.7543], ["O", 0.9789, 0.6989, 0.8037], ["O", 0.9685, 0.5103, 0.6191], ["Si", 0.7672, 0.2257, 0.412], ["O", 0.4057, 0.9853, 0.7071], ["O", 0.6946, 0.751, 0.4319], ["O", 0.508, 0.2983, 0.2821], ["O", 0.8991, 0.1005, 0.7927], ["O", 0.0494, 0.4429, 0.5339], ["O", 0.484, 0.1949, 0.4654], ["O", 0.7845, 0.3089, 0.5601], ["O", 0.6542, 0.9114, 0.7551], ["O", 0.2021, 0.0558, 0.6734], ["O", 0.5246, 0.2467, 0.7508], ["O", 0.1691, 0.9271, 0.3561], ["O", 0.8451, 0.4725, 0.3475], ["O", 0.065, 0.803, 0.8913], ["Hf", 0.1741, 0.1288, 0.379], ["Si", 0.7025, 0.4047, 0.8545], ["Si", 0.6956, 0.3023, 0.7495], ["O", 0.0052, 0.764, 0.4382], ["O", 0.1173, 0.2451, 0.6565], ["Hf", 0.6884, 0.3126, 0.3032], ["O", 0.0943, 0.6407, 0.3722], ["O", 0.9116, 0.5825, 0.5323], ["O", 0.901, 0.8149, 0.5156], ["O", 0.6376, 0.2741, 0.8942], ["Si", 0.9449, 0.1501, 0.6481], ["Hf", 0.1832, 0.6841, 0.7893], ["H", 0.9086, 0.0176, 0.2726], ["H", 0.2258, 0.3038, 0.2979], ["H", 0.4038, 0.3066, 0.1929], ["H", 0.0741, 0.3918, 0.2592], ["H", 0.4439, 0.1357, 0.9021], ["H", 0.7027, 0.2718, 0.9176], ["H", 0.3267, 0.5674, 0.8323], ["H", 0.2204, 0.3413, 0.8492]]}, "structure_after_r2scan": {"lattice_angstrom": [[11.0, 0.0, 0.0], [-5.5, 9.526, 0.0], [0.0, 0.0, 26.949]], "sites_fractional": [["Mo", 0.1413, 0.7075, 0.0602], ["S", 0.8093, 0.3747, 0.0024], ["S", 0.8093, 0.3746, 0.1181], ["Mo", 0.3081, 0.0407, 0.0602], ["S", 0.9743, 0.7069, 0.0023], ["S", 0.9748, 0.7078, 0.1182], ["Mo", 0.1416, 0.2074, 0.0596], ["S", 0.8085, 0.8744, 0.0018], ["S", 0.8083, 0.8744, 0.1178], ["Mo", 0.3083, 0.542, 0.0593], ["S", 0.975, 0.2077, 0.0019], ["S", 0.9755, 0.2074, 0.1179], ["Mo", 0.4749, 0.8746, 0.0599], ["S", 0.1411, 0.5416, 0.0017], ["S", 0.1423, 0.5412, 0.1179], ["Mo", 0.4753, 0.3751, 0.0601], ["S", 0.142, 0.0404, 0.0019], ["S", 0.1412, 0.0409, 0.1178], ["Mo", 0.6417, 0.7078, 0.0598], ["S", 0.3088, 0.3745, 0.0016], ["S", 0.3073, 0.3762, 0.1169], ["Mo", 0.8085, 0.0411, 0.0599], ["S", 0.4756, 0.7087, 0.0016], ["S", 0.4747, 0.7077, 0.1176], ["Mo", 0.6426, 0.208, 0.0602], ["S", 0.3075, 0.8738, 0.0022], ["S", 0.3083, 0.8742, 0.1181], ["Mo", 0.8083, 0.541, 0.0603], ["S", 0.4755, 0.2084, 0.003], ["S", 0.4761, 0.2077, 0.1178], ["Mo", 0.975, 0.8742, 0.0599], ["S", 0.642, 0.5409, 0.002], ["S", 0.6417, 0.5415, 0.1181], ["Mo", 0.9757, 0.3744, 0.06], ["S", 0.6418, 0.0415, 0.0019], ["S", 0.6419, 0.0408, 0.118], ["Si", 0.4881, 0.1674, 0.4069], ["Si", 0.9324, 0.4491, 0.5605], ["Si", 0.9658, 0.9887, 0.8084], ["Si", 0.631, 0.5714, 0.4458], ["O", 0.3876, 0.2122, 0.3801], ["O", 0.6531, 0.0251, 0.5819], ["O", 0.7623, 0.3479, 0.8046], ["O", 0.2824, 0.0257, 0.268], ["Hf", 0.3107, 0.1232, 0.5044], ["Hf", 0.7587, 0.6297, 0.5636], ["Hf", 0.5029, 0.7076, 0.7614], ["O", 0.5609, 0.8453, 0.5118], ["O", 0.0559, 0.0356, 0.858], ["Hf", 0.4327, 0.3573, 0.7905], ["O", 0.2303, 0.2108, 0.3011], ["O", 0.8459, 0.4132, 0.2581], ["O", 0.8592, 0.2178, 0.6381], ["Si", 0.5224, 0.291, 0.6088], ["Si", 0.3434, 0.8173, 0.6826], ["O", 0.2492, 0.491, 0.4604], ["O", 0.9495, 0.0015, 0.3743], ["O", 0.9496, 0.7371, 0.6098], ["O", 0.0687, 0.5568, 0.7345], ["Si", 0.7226, 0.1862, 0.6039], ["O", 0.6499, 0.246, 0.3838], ["O", 0.8795, 0.0479, 0.6965], ["O", 0.6835, 0.9158, 0.3577], ["O", 0.6034, 0.209, 0.6314], ["O", 0.3471, 0.0559, 0.9097], ["O", 0.6687, 0.069, 0.4375], ["Si", 0.2533, 0.2137, 0.6727], ["O", 0.8415, 0.5271, 0.8802], ["O", 0.4315, 0.8011, 0.6383], ["O", 0.0699, 0.9539, 0.7689], ["O", 0.6908, 0.7585, 0.5832], ["Si", 0.3488, 0.1944, 0.2658], ["O", 0.2079, 0.3036, 0.3969], ["Si", 0.8435, 0.043, 0.3461], ["O", 0.8844, 0.0724, 0.2878], ["O", 0.4249, 0.7923, 0.4056], ["O", 0.1268, 0.4631, 0.2831], ["O", 0.7341, 0.5259, 0.4207], ["O", 0.6437, 0.4518, 0.5999], ["O", 0.8568, 0.1887, 0.3671], ["Hf", 0.51, 0.9324, 0.3379], ["O", 0.3227, 0.8276, 0.3081], ["O", 0.1264, 0.0406, 0.447], ["O", 0.8408, 0.8198, 0.8008], ["O", 0.9269, 0.0442, 0.5979], ["Si", 0.2076, 0.88, 0.3], ["O", 0.2912, 0.2398, 0.7313], ["O", 0.3151, 0.6296, 0.5439], ["Hf", 0.1363, 0.8898, 0.6186], ["O", 0.2611, 0.8846, 0.7955], ["O", 0.2661, 0.9178, 0.4742], ["O", 0.2388, 0.8193, 0.5704], ["O", 0.4325, 0.1917, 0.5634], ["O", 0.3642, 0.6533, 0.8173], ["Hf", 0.6111, 0.8674, 0.4418], ["O", 0.1474, 0.6499, 0.4732], ["O", 0.8233, 0.9785, 0.4781], ["O", 0.6206, 0.0997, 0.2989], ["O", 0.0728, 0.7484, 0.2754], ["O", 0.1803, 0.7696, 0.6686], ["O", 0.0994, 0.5811, 0.8508], ["O", 0.7377, 0.163, 0.7404], ["Si", 0.3101, 0.3926, 0.4427], ["Si", 0.7916, 0.0522, 0.7444], ["Hf", 0.921, 0.888, 0.4455], ["O", 0.3466, 0.7166, 0.7274], ["O", 0.9125, 0.7202, 0.7129], ["O", 0.4011, 0.2967, 0.6435], ["O", 0.304, 0.2934, 0.4876], ["Hf", 0.3216, 0.0584, 0.7454], ["Si", 0.1929, 0.5473, 0.5035], ["O", 0.6349, 0.5614, 0.5048], ["Hf", 0.0139, 0.5518, 0.2988], ["O", 0.4263, 0.0074, 0.3857], ["O", 0.781, 0.4115, 0.7087], ["O", 0.3255, 0.2441, 0.212], ["Si", 0.9421, 0.7811, 0.7671], ["O", 0.8761, 0.353, 0.4424], ["O", 0.3039, 0.3997, 0.8304], ["Hf", 0.7683, 0.9373, 0.5513], ["O", 0.3292, 0.1463, 0.8134], ["Hf", 0.4205, 0.8201, 0.567], ["O", 0.4721, 0.4938, 0.4243], ["Hf", 0.0822, 0.7831, 0.5133], ["O", 0.1494, 0.9786, 0.5519], ["Hf", 0.9543, 0.5727, 0.6822], ["Hf", 0.2418, 0.8105, 0.4102], ["O", 0.5889, 0.4261, 0.838], ["Si", 0.9953, 0.6422, 0.8613], ["Hf", 0.2088, 0.9801, 0.8584], ["Hf", 0.92, 0.5409, 0.417], ["O", 0.5079, 0.5397, 0.7525], ["O", 0.9852, 0.6863, 0.8017], ["O", 0.9721, 0.4989, 0.6171], ["Si", 0.7719, 0.216, 0.412], ["O", 0.4102, 0.9728, 0.7047], ["O", 0.7011, 0.7411, 0.4297], ["O", 0.5106, 0.2881, 0.2823], ["O", 0.9034, 0.086, 0.7905], ["O", 0.0546, 0.4325, 0.5328], ["O", 0.4874, 0.1812, 0.465], ["O", 0.7884, 0.2975, 0.558], ["O", 0.6578, 0.8974, 0.7531], ["O", 0.2075, 0.0447, 0.6722], ["O", 0.5306, 0.2339, 0.75], ["O", 0.1738, 0.9202, 0.3555], ["O", 0.8506, 0.4619, 0.3479], ["O", 0.0746, 0.7903, 0.8888], ["Hf", 0.1794, 0.1209, 0.3785], ["Si", 0.7085, 0.3918, 0.8537], ["Si", 0.701, 0.2883, 0.7489], ["O", 0.0097, 0.7551, 0.4378], ["O", 0.1219, 0.2331, 0.6556], ["Hf", 0.6918, 0.3042, 0.3034], ["O", 0.0987, 0.6338, 0.3716], ["O", 0.9146, 0.5706, 0.5299], ["O", 0.9032, 0.8068, 0.5145], ["O", 0.6405, 0.2634, 0.8942], ["Si", 0.9498, 0.1387, 0.6464], ["Hf", 0.1904, 0.6731, 0.7873], ["H", 0.9078, 0.0115, 0.2698], ["H", 0.2314, 0.2996, 0.2995], ["H", 0.4092, 0.3035, 0.1934], ["H", 0.0834, 0.3844, 0.2607], ["H", 0.4439, 0.1309, 0.9062], ["H", 0.7034, 0.2615, 0.9187], ["H", 0.333, 0.5543, 0.8305], ["H", 0.2272, 0.3329, 0.8506]]}, "definitions": "The barrier for holes is the channel's valence edge less the insulator's, and that for electrons is the insulator's conduction edge less the channel's. By our own rule, the glass's valence edge passes over one filled level for every 20 anions, which in oxides usually puts it 0.2 to 0.7 eV under the highest, and with nitrogen can put it further. Its conduction edge passes over up to as many empty levels that are spread over fewer than ten atoms.", "run_times": ["r²SCAN and HSE06 on the channel in our DFT code, 2 runs (3 to 12 atoms): 8 to 30 s each on 16 vCPUs (AMD EPYC, Intel Xeon).", "melt, quench and vibrations of the glass with PET-MAD, 6 runs (108 atoms): 848 to 2,033 s each on 4 vCPUs (AMD EPYC, Intel Xeon).", "r²SCAN relaxation of the glass in our DFT code, 6 runs (108 atoms): 125 to 521 s each on 16 vCPUs (AMD EPYC, Intel Xeon).", "levels of the glass in our DFT code, once with HSE06 and twice with dielectric-dependent PBE0, 6 runs (108 atoms): 339 to 556 s each on 16 vCPUs (AMD EPYC).", "melt and quench of the film with PET-MAD, 16 runs (132 atoms): 2,265 to 6,632 s each on 4 vCPUs (AMD EPYC).", "relaxation of the sheet on the film with PET-MAD and D3, 16 runs (168 atoms): 445 to 713 s each on 4 vCPUs (AMD EPYC).", "r²SCAN+rVV10 relaxation of the stack in our DFT code, 16 runs (168 atoms): 83 to 135 s each on 16 vCPUs (AMD EPYC, Intel Xeon)."]}